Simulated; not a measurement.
{"formula": "ZnS", "space_group": "F-43m", "property": "the electronic and static permittivities, Born charges and optical vibrations at Γ", "method": {"name": "the dielectric response, starting from the crystal as relaxed in PBE", "program": "our DFT code", "run_in": "PBE", "as_run": ["Our DFT code calculated the response to a field and the vibrations at Γ by perturbation theory in PBE, for the relaxed crystal. The k-mesh may be coarse for the vibrations. It wasn't refined further, since a small error in their forces would change the static permittivity by under 4%."], "by_quantity": ["birefringence: PBE, of the electrons alone, at long wavelengths; in size", "refractive index: PBE, of the electrons alone, at long wavelengths"], "in_general": "Perturbation theory gives the electronic permittivity and, except in most magnets, the Born charges. Where it can't take the ground state's functional, another stands in. Harmonic vibrations give the ions' part. Against measurements, r²SCAN's electronic permittivity was typically 5% off (HSE06's 2%), at worst 31% high or 66% low, and the top frequency 3%. Across 120 crystals, r²SCAN's static permittivity was typically 4% off below 20, and 21% above. Our DFT code gives the electrons' response and force constants. A repeat uses VASP. Our own scripts take slopes where runs give only forces or Berry phases, impose symmetry and sum rules, find the modes, and apply Gonze and Lee's formulas."}, "notes": ["Our DFT code calculated the response to a field and the vibrations at Γ by perturbation theory in PBE, for the relaxed crystal. The k-mesh may be coarse for the vibrations. It wasn't refined further, since a small error in their forces would change the static permittivity by under 4%."], "values": {"electronic_permittivity": 5.95, "static_permittivity": 9.4, "refractive_index": 2.439, "birefringence": 0, "lowest_optical_vibration_at_Γ_in_cm⁻¹": 260, "highest_vibration_at_Γ_without_the_longitudinal_shift_in_cm⁻¹": 260, "highest_vibration_at_Γ_with_the_longitudinal_shift_in_cm⁻¹": 327}, "structure": {"cell": {"a": 5.444}, "sites": [["Zn", "4a", 0, 0, 0], ["S", "4c", 0.25, 0.25, 0.25]], "relaxed_in": "PBE", "starting_structure": "a measured one from the Crystallography Open Database"}, "notes_on_the_results": {"notes": ["Electronic permittivity ε∞, with the ions held: 5.95. Well below the gap and above the vibrations, the mean gives a refractive index of 2.439.", "Born charges in e, as means over directions: Zn +2.02, S −2.02.", "Static permittivity, with the ions free and the cell held: 9.38. The ions' part comes from the vibration at 260 cm⁻¹, whose kinetic energy is 67% S and 33% Zn.", "Optical vibrations at Γ, without the longitudinal shift, in cm⁻¹: 260* (×3). Those marked * are infrared-active. With the field that a long polar wave brings, the highest frequency in any direction is 327 cm⁻¹."]}, "run_times": {"this_calculation": ["Our DFT code, PBE DFPT Γ-point phonons, permittivity and Born charges with their ground state (2 atoms, 7×7×7 k-mesh, 8×8×8 k-mesh for the field's response in a reduced basis): 36 s on 4 vCPUs (Intel Xeon)."]}}